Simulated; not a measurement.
{"formula": "K2Mn(SO4)2·2H2O", "space_group": "P-1", "property": "an insulator's band gap by Slater's half-occupation idea, a semilocal stand-in for GW", "method": {"name": "the DFT-1/2 method, starting from the crystal as relaxed in r²SCAN+U (U = 1.7 eV on Mn)", "program": "VASP 6.6.1; Quantum ESPRESSO 7.5 for the free atoms' tabulated potentials", "run_in": "PBEsol-1/2", "in_general": "Ferreira, Marques and Teles's method (2008) adds to PBEsol the change in an atom's potential on losing half an electron, cut off to give the widest gap. It is self-consistent, without spin–orbit coupling. Against Tran and Blaha's measured gaps (2017), ours average 0.3 eV too wide for 32 semiconductors (at worst 1.0), and too narrow for five wide-gap oxides (0.5), seven wide-gap halides (1.0), and copper(I) oxide and halides (0.9). Quantum ESPRESSO's atomic code gives that change in the potential, and VASP the levels. Our own scripts trim the change, add it to the PAW data, choose the shells and radii, and find the band edges.", "caveats": ["The method is poor for magnets. In our tests the gaps of Fe₂O₃, MnO and NiO lay 0.6, 1.6 and 3.3 eV under the measured ones, Cr₂O₃'s wasn't widened, and CoO's and EuO's stayed closed. Both spins have the same correction here, but Doumont, Tran and Blaha (2019) did little better on the first five with one that depends on the spin. It can also err the other way: ferromagnetic GdN got a least direct gap of 1.9 eV, for a measured optical gap of 0.9 (Trodahl et al., 2007).", "Its base functional and its rule for d shells were kept here partly because the alternatives overshot measured gaps further, and this crystal may have been among those compared."]}, "notes": ["The method is poor for magnets. In our tests the gaps of Fe₂O₃, MnO and NiO lay 0.6, 1.6 and 3.3 eV under the measured ones, Cr₂O₃'s wasn't widened, and CoO's and EuO's stayed closed. Both spins have the same correction here, but Doumont, Tran and Blaha (2019) did little better on the first five with one that depends on the spin. It can also err the other way: ferromagnetic GdN got a least direct gap of 1.9 eV, for a measured optical gap of 0.9 (Trodahl et al., 2007)."], "caution": "Some of these results are doubtful; see the notes after them.", "structure": {"cell": {"a": 6.543, "b": 7.312, "c": 10.693, "alpha": 72.76, "beta": 74.07, "gamma": 69.93}, "sites": [["K", "2i", 0.2102, 0.249, 0.0994], ["K", "2i", 0.2635, 0.733, 0.43], ["Mn", "2i", 0.2465, 0.0321, 0.7496], ["H", "2i", 0.1616, 0.4315, 0.7173], ["H", "2i", 0.2638, 0.6563, 0.8612], ["H", "2i", 0.3694, 0.6769, 0.7082], ["H", "2i", 0.3659, 0.3355, 0.7923], ["S", "2i", 0.2559, 0.7748, 0.075], ["S", "2i", 0.2679, 0.2274, 0.4138], ["O", "2i", 0.0746, 0.3693, 0.36], ["O", "2i", 0.1113, 0.8752, 0.1846], ["O", "2i", 0.142, 0.6585, 0.0417], ["O", "2i", 0.1903, 0.1068, 0.5468], ["O", "2i", 0.235, 0.7271, 0.7721], ["O", "2i", 0.2931, 0.3187, 0.729], ["O", "2i", 0.3087, 0.9327, 0.9558], ["O", "2i", 0.3929, 0.087, 0.323], ["O", "2i", 0.4165, 0.3324, 0.4255], ["O", "2i", 0.4646, 0.6446, 0.1184]], "relaxed_in": "r²SCAN+U (U = 1.7 eV on Mn)", "starting_structure": "a measured one from the Crystallography Open Database"}, "values": {"band_gap_in_PBEsol-1/2_in_eV": 3.53, "excess_of_the_least_direct_gap_over_the_band_gap_in_PBEsol-1/2_in_eV": 0}, "notes_on_the_results": {"notes": ["Band gap in PBEsol-1/2, by VASP, on the structure and in the magnetic order that r²SCAN+U gave: 3.53 eV, direct, at the zone-boundary point k = (0.5, 0.5, 0). Here k is in the reciprocal axes of the conventional cell.", "In plain PBEsol, the valence top's projection on the atoms' orbitals is 74% Mn d and 22% O p. O 2p held at least a quarter of the top at a later stage, once another shell had been corrected. Half an electron was taken from each of Mn 3d and O 2p.", "The radii were scanned on a coarser k-mesh, where plain PBEsol gives a gap of 2.55 eV. Each shell was scanned with the other kept shells corrected. With Mn 3d's potential cut off at 0.65, 0.76 and 0.89 Å, the gap is 3.50, 3.53 and 3.51 eV, against 3.27 without it, so 0.77 Å was taken, at the peak of a curve through those. With O 2p's potential cut off at 1.36, 1.60 and 1.87 Å, the gap is 3.49, 3.53 and 3.49 eV, against 2.58 without it, so 1.59 Å was taken, at the peak of a curve through those.", "With the correction, the projection is 83% Mn d and 14% O p at the valence top, and 96% Mn d at the conduction bottom. Both edges have much Mn d in them. The correction lowers all of a shell's orbitals alike, so the method is unreliable for such a gap.", "Band gap in r²SCAN+U itself, by our DFT code in the ground state: 4.80 eV, indirect, from the zone-boundary point k = (0.5, 0.5, 0) to Γ.", "Moments within atomic spheres in PBEsol-1/2: Mn 4.33 μB (r²SCAN+U has 4.29)."], "on_the_method": {"caveats": ["With the correction, the projection is 83% Mn d and 14% O p at the valence top, and 96% Mn d at the conduction bottom. Both edges have much Mn d in them. The correction lowers all of a shell's orbitals alike, so the method is unreliable for such a gap."]}}, "run_times": {"this_calculation": ["VASP, PBEsol-1/2 ground state and band-edge search, with the coarser runs that choose the correction (38 atoms, 24 k-points, spin-polarised): 1.7 h on 16 vCPUs (AMD EPYC)."]}}